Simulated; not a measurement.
{"series": "A molecule breaks one of a surface atom's bonds (the etchant: HF; the surface: α-cristobalite SiO₂(101) with 4.9 single silanols per nm²; the site: 1; the bond: to H; the atom's end groups: H; the atom's bonds to the solid: 3)", "what_changes": "the proton's relay", "about": "These values are gathered from the members' own records, and the series may have further members that aren't given here. A pair of members is compared in the methods that have both. The methods disagree on it if two put it in opposite orders, each by more than any stated margin, and it's otherwise too close to tell if one is within that margin. Signs are counted likewise. A percentage is null where the mean size is within the margin. Agreement between methods doesn't show that they're right.", "quantities": [{"quantity": "the barrier from the lowest earlier minimum on the surface to the saddle, in eV", "methods_and_checks": ["Plane-wave PAW DFT on slabs in VASP 6.6.1, with no zero-point terms. A learned potential proposed the structures, r²SCAN+rVV10 converged them, and any other method is a single point on those. Where 17 saddles from the same search were set against experiments, mostly for small molecules on silicon and metals, r²SCAN+rVV10's energy from the gas was off by 0.38 eV on average (70% of their mean size), and too low in 16. Against seven measured activation energies of eliminations from silanes, halodisilanes and germanes in the gas, r²SCAN+rVV10 with zero-point terms was off by 0.18 eV on average (8%), and missed our mark on the changes between like reactions (0.28 eV off, or about 100% of their mean size). On those molecules ωB97M-V (7%) and CCSD(T) (5%) met our marks. The highest step of one atom's removal didn't predict the measured activation energies of eight whole etches of Si and SiO₂, and missed our mark. Three of those, all by halogens or their atoms, had a stage for which no path to a stable product was found, and the other five were off by 0.8 eV on average (about 80%). These checks, and any counts of repeated searches, are from calculations in our DFT code, another code. The quickest 26 of 28 steps that were searched afresh in both codes had the same sort of outcome, though in one a search found only a part of the path. Their r²SCAN+rVV10 barriers and other energies differed by a mean 0.018 eV (under 2%), and by at most 0.05 eV but for two reaction energies (0.13 and 0.28 eV), whose searches probably found different products. The other 2 weren't compared. RPBE has no dispersion term, so can put a state that dispersion binds, as it does a large adsorbed molecule, far too high. The methods' agreement is therefore also counted without it. A value “on a cluster” is a hybrid's on the slab, corrected to the named method on a cluster that is cut from it, and so isn't independent of that hybrid's."], "members": [{"member": "H₂O", "r²SCAN+rVV10": 1.26, "CCSD(T) on a cluster": 1.57, "HSE06-D3(BJ)": 1.43, "rev-vdW-DF2": 1.3, "RPBE": 1.7, "ωB97M-V on a cluster": 1.42}, {"member": "none", "r²SCAN+rVV10": 1.72, "CCSD(T) on a cluster": 2.05, "HSE06-D3(BJ)": 1.87, "rev-vdW-DF2": 1.73, "RPBE": 1.84, "ωB97M-V on a cluster": 1.91}], "agreement": {"margin": 0.03, "all methods but CCSD(T) on a cluster and RPBE and ωB97M-V on a cluster": {"on_each_member's_sign": {"agree": 2, "disagree": 0}, "on_each_pair's_order": {"agree": 1, "disagree": 0}}, "all methods": {"on_each_member's_sign": {"agree": 2, "disagree": 0}, "on_each_pair's_order": {"agree": 1, "disagree": 0}}, "HSE06-D3(BJ) against r²SCAN+rVV10": {"on_each_member's_sign": {"agree": 2, "disagree": 0}, "on_each_pair's_order": {"agree": 1, "disagree": 0}, "mean_difference": 0.16, "mean_absolute_difference_as_percent_of_the_mean_size": 10.7, "mean_absolute_difference_in_changes_between_members_as_percent_of_their_mean_size": 4.3}, "rev-vdW-DF2 against r²SCAN+rVV10": {"on_each_member's_sign": {"agree": 2, "disagree": 0}, "on_each_pair's_order": {"agree": 1, "disagree": 0}, "mean_difference": 0.025, "mean_absolute_difference_as_percent_of_the_mean_size": 1.7, "mean_absolute_difference_in_changes_between_members_as_percent_of_their_mean_size": 6.5}, "CCSD(T) on a cluster against r²SCAN+rVV10": {"on_each_member's_sign": {"agree": 2, "disagree": 0}, "on_each_pair's_order": {"agree": 1, "disagree": 0}, "mean_difference": 0.32, "mean_absolute_difference_as_percent_of_the_mean_size": 21.5, "mean_absolute_difference_in_changes_between_members_as_percent_of_their_mean_size": 4.3}, "RPBE against r²SCAN+rVV10": {"on_each_member's_sign": {"agree": 2, "disagree": 0}, "on_each_pair's_order": {"agree": 1, "disagree": 0}, "mean_difference": 0.28, "mean_absolute_difference_as_percent_of_the_mean_size": 18.8, "mean_absolute_difference_in_changes_between_members_as_percent_of_their_mean_size": 69.6}, "ωB97M-V on a cluster against r²SCAN+rVV10": {"on_each_member's_sign": {"agree": 2, "disagree": 0}, "on_each_pair's_order": {"agree": 1, "disagree": 0}, "mean_difference": 0.175, "mean_absolute_difference_as_percent_of_the_mean_size": 11.7, "mean_absolute_difference_in_changes_between_members_as_percent_of_their_mean_size": 6.5}}}, {"quantity": "the largest rise on the whole way from the reactants to the products, any desorption included, in eV", "methods_and_checks": ["Plane-wave PAW DFT on slabs in VASP 6.6.1, with no zero-point terms. A learned potential proposed the structures, r²SCAN+rVV10 converged them, and any other method is a single point on those. Where 17 saddles from the same search were set against experiments, mostly for small molecules on silicon and metals, r²SCAN+rVV10's energy from the gas was off by 0.38 eV on average (70% of their mean size), and too low in 16. Against seven measured activation energies of eliminations from silanes, halodisilanes and germanes in the gas, r²SCAN+rVV10 with zero-point terms was off by 0.18 eV on average (8%), and missed our mark on the changes between like reactions (0.28 eV off, or about 100% of their mean size). On those molecules ωB97M-V (7%) and CCSD(T) (5%) met our marks. The highest step of one atom's removal didn't predict the measured activation energies of eight whole etches of Si and SiO₂, and missed our mark. Three of those, all by halogens or their atoms, had a stage for which no path to a stable product was found, and the other five were off by 0.8 eV on average (about 80%). These checks, and any counts of repeated searches, are from calculations in our DFT code, another code. The quickest 26 of 28 steps that were searched afresh in both codes had the same sort of outcome, though in one a search found only a part of the path. Their r²SCAN+rVV10 barriers and other energies differed by a mean 0.018 eV (under 2%), and by at most 0.05 eV but for two reaction energies (0.13 and 0.28 eV), whose searches probably found different products. The other 2 weren't compared. RPBE has no dispersion term, so can put a state that dispersion binds, as it does a large adsorbed molecule, far too high. The methods' agreement is therefore also counted without it. A value “on a cluster” is a hybrid's on the slab, corrected to the named method on a cluster that is cut from it, and so isn't independent of that hybrid's."], "members": [{"member": "H₂O", "r²SCAN+rVV10": 1.26, "CCSD(T) on a cluster": 1.57, "HSE06-D3(BJ)": 1.43, "rev-vdW-DF2": 1.3, "RPBE": 1.7, "ωB97M-V on a cluster": 1.42}, {"member": "none", "r²SCAN+rVV10": 1.72, "CCSD(T) on a cluster": 2.05, "HSE06-D3(BJ)": 1.87, "rev-vdW-DF2": 1.73, "RPBE": 1.84, "ωB97M-V on a cluster": 1.91}], "agreement": {"margin": 0.03, "all methods but CCSD(T) on a cluster and RPBE and ωB97M-V on a cluster": {"on_each_member's_sign": {"agree": 2, "disagree": 0}, "on_each_pair's_order": {"agree": 1, "disagree": 0}}, "all methods": {"on_each_member's_sign": {"agree": 2, "disagree": 0}, "on_each_pair's_order": {"agree": 1, "disagree": 0}}, "HSE06-D3(BJ) against r²SCAN+rVV10": {"on_each_member's_sign": {"agree": 2, "disagree": 0}, "on_each_pair's_order": {"agree": 1, "disagree": 0}, "mean_difference": 0.16, "mean_absolute_difference_as_percent_of_the_mean_size": 10.7, "mean_absolute_difference_in_changes_between_members_as_percent_of_their_mean_size": 4.3}, "rev-vdW-DF2 against r²SCAN+rVV10": {"on_each_member's_sign": {"agree": 2, "disagree": 0}, "on_each_pair's_order": {"agree": 1, "disagree": 0}, "mean_difference": 0.025, "mean_absolute_difference_as_percent_of_the_mean_size": 1.7, "mean_absolute_difference_in_changes_between_members_as_percent_of_their_mean_size": 6.5}, "CCSD(T) on a cluster against r²SCAN+rVV10": {"on_each_member's_sign": {"agree": 2, "disagree": 0}, "on_each_pair's_order": {"agree": 1, "disagree": 0}, "mean_difference": 0.32, "mean_absolute_difference_as_percent_of_the_mean_size": 21.5, "mean_absolute_difference_in_changes_between_members_as_percent_of_their_mean_size": 4.3}, "RPBE against r²SCAN+rVV10": {"on_each_member's_sign": {"agree": 2, "disagree": 0}, "on_each_pair's_order": {"agree": 1, "disagree": 0}, "mean_difference": 0.28, "mean_absolute_difference_as_percent_of_the_mean_size": 18.8, "mean_absolute_difference_in_changes_between_members_as_percent_of_their_mean_size": 69.6}, "ωB97M-V on a cluster against r²SCAN+rVV10": {"on_each_member's_sign": {"agree": 2, "disagree": 0}, "on_each_pair's_order": {"agree": 1, "disagree": 0}, "mean_difference": 0.175, "mean_absolute_difference_as_percent_of_the_mean_size": 11.7, "mean_absolute_difference_in_changes_between_members_as_percent_of_their_mean_size": 6.5}}}, {"quantity": "the saddle's energy from the gas, in eV", "methods_and_checks": ["Plane-wave PAW DFT on slabs in VASP 6.6.1, with no zero-point terms. A learned potential proposed the structures, r²SCAN+rVV10 converged them, and any other method is a single point on those. Where 17 saddles from the same search were set against experiments, mostly for small molecules on silicon and metals, r²SCAN+rVV10's energy from the gas was off by 0.38 eV on average (70% of their mean size), and too low in 16. Against seven measured activation energies of eliminations from silanes, halodisilanes and germanes in the gas, r²SCAN+rVV10 with zero-point terms was off by 0.18 eV on average (8%), and missed our mark on the changes between like reactions (0.28 eV off, or about 100% of their mean size). On those molecules ωB97M-V (7%) and CCSD(T) (5%) met our marks. The highest step of one atom's removal didn't predict the measured activation energies of eight whole etches of Si and SiO₂, and missed our mark. Three of those, all by halogens or their atoms, had a stage for which no path to a stable product was found, and the other five were off by 0.8 eV on average (about 80%). These checks, and any counts of repeated searches, are from calculations in our DFT code, another code. The quickest 26 of 28 steps that were searched afresh in both codes had the same sort of outcome, though in one a search found only a part of the path. Their r²SCAN+rVV10 barriers and other energies differed by a mean 0.018 eV (under 2%), and by at most 0.05 eV but for two reaction energies (0.13 and 0.28 eV), whose searches probably found different products. The other 2 weren't compared. RPBE has no dispersion term, so can put a state that dispersion binds, as it does a large adsorbed molecule, far too high. The methods' agreement is therefore also counted without it. A value “on a cluster” is a hybrid's on the slab, corrected to the named method on a cluster that is cut from it, and so isn't independent of that hybrid's."], "members": [{"member": "H₂O", "r²SCAN+rVV10": -0.11, "CCSD(T) on a cluster": 0.37, "HSE06-D3(BJ)": 0.14, "rev-vdW-DF2": 0.0, "RPBE": 0.91, "ωB97M-V on a cluster": 0.18}, {"member": "none", "r²SCAN+rVV10": 1.03, "CCSD(T) on a cluster": 1.42, "HSE06-D3(BJ)": 1.23, "rev-vdW-DF2": 1.08, "RPBE": 1.45, "ωB97M-V on a cluster": 1.27}], "agreement": {"margin": 0.03, "all methods but CCSD(T) on a cluster and RPBE and ωB97M-V on a cluster": {"on_each_member's_sign": {"agree": 1, "disagree": 1}, "on_each_pair's_order": {"agree": 1, "disagree": 0}}, "all methods": {"on_each_member's_sign": {"agree": 1, "disagree": 1}, "on_each_pair's_order": {"agree": 1, "disagree": 0}}, "HSE06-D3(BJ) against r²SCAN+rVV10": {"on_each_member's_sign": {"agree": 1, "disagree": 1}, "on_each_pair's_order": {"agree": 1, "disagree": 0}, "mean_difference": 0.225, "mean_absolute_difference_as_percent_of_the_mean_size": 39.5, "mean_absolute_difference_in_changes_between_members_as_percent_of_their_mean_size": 4.4}, "rev-vdW-DF2 against r²SCAN+rVV10": {"on_each_member's_sign": {"agree": 1, "disagree": 0, "too_close_to_tell": 1}, "on_each_pair's_order": {"agree": 1, "disagree": 0}, "mean_difference": 0.08, "mean_absolute_difference_as_percent_of_the_mean_size": 14.0, "mean_absolute_difference_in_changes_between_members_as_percent_of_their_mean_size": 5.3}, "CCSD(T) on a cluster against r²SCAN+rVV10": {"on_each_member's_sign": {"agree": 1, "disagree": 1}, "on_each_pair's_order": {"agree": 1, "disagree": 0}, "mean_difference": 0.435, "mean_absolute_difference_as_percent_of_the_mean_size": 76.3, "mean_absolute_difference_in_changes_between_members_as_percent_of_their_mean_size": 7.9}, "RPBE against r²SCAN+rVV10": {"on_each_member's_sign": {"agree": 1, "disagree": 1}, "on_each_pair's_order": {"agree": 1, "disagree": 0}, "mean_difference": 0.72, "mean_absolute_difference_as_percent_of_the_mean_size": 126.3, "mean_absolute_difference_in_changes_between_members_as_percent_of_their_mean_size": 52.6}, "ωB97M-V on a cluster against r²SCAN+rVV10": {"on_each_member's_sign": {"agree": 1, "disagree": 1}, "on_each_pair's_order": {"agree": 1, "disagree": 0}, "mean_difference": 0.265, "mean_absolute_difference_as_percent_of_the_mean_size": 46.5, "mean_absolute_difference_in_changes_between_members_as_percent_of_their_mean_size": 4.4}}}, {"quantity": "the adsorption energy, in eV", "methods_and_checks": ["Plane-wave PAW DFT on slabs in VASP 6.6.1, with no zero-point terms. A learned potential proposed the structures, r²SCAN+rVV10 converged them, and any other method is a single point on those. Where 17 saddles from the same search were set against experiments, mostly for small molecules on silicon and metals, r²SCAN+rVV10's energy from the gas was off by 0.38 eV on average (70% of their mean size), and too low in 16. Against seven measured activation energies of eliminations from silanes, halodisilanes and germanes in the gas, r²SCAN+rVV10 with zero-point terms was off by 0.18 eV on average (8%), and missed our mark on the changes between like reactions (0.28 eV off, or about 100% of their mean size). On those molecules ωB97M-V (7%) and CCSD(T) (5%) met our marks. The highest step of one atom's removal didn't predict the measured activation energies of eight whole etches of Si and SiO₂, and missed our mark. Three of those, all by halogens or their atoms, had a stage for which no path to a stable product was found, and the other five were off by 0.8 eV on average (about 80%). These checks, and any counts of repeated searches, are from calculations in our DFT code, another code. The quickest 26 of 28 steps that were searched afresh in both codes had the same sort of outcome, though in one a search found only a part of the path. Their r²SCAN+rVV10 barriers and other energies differed by a mean 0.018 eV (under 2%), and by at most 0.05 eV but for two reaction energies (0.13 and 0.28 eV), whose searches probably found different products. The other 2 weren't compared. RPBE has no dispersion term, so can put a state that dispersion binds, as it does a large adsorbed molecule, far too high. The methods' agreement is therefore also counted without it. A value “on a cluster” is a hybrid's on the slab, corrected to the named method on a cluster that is cut from it, and so isn't independent of that hybrid's."], "members": [{"member": "H₂O", "r²SCAN+rVV10": -1.37, "CCSD(T) on a cluster": -1.2, "HSE06-D3(BJ)": -1.29, "rev-vdW-DF2": -1.29, "RPBE": -0.8, "ωB97M-V on a cluster": -1.25}, {"member": "none", "r²SCAN+rVV10": -0.69, "CCSD(T) on a cluster": -0.63, "HSE06-D3(BJ)": -0.64, "rev-vdW-DF2": -0.64, "RPBE": -0.39, "ωB97M-V on a cluster": -0.64}], "agreement": {"margin": 0.03, "all methods but CCSD(T) on a cluster and RPBE and ωB97M-V on a cluster": {"on_each_member's_sign": {"agree": 2, "disagree": 0}, "on_each_pair's_order": {"agree": 1, "disagree": 0}}, "all methods": {"on_each_member's_sign": {"agree": 2, "disagree": 0}, "on_each_pair's_order": {"agree": 1, "disagree": 0}}, "HSE06-D3(BJ) against r²SCAN+rVV10": {"on_each_member's_sign": {"agree": 2, "disagree": 0}, "on_each_pair's_order": {"agree": 1, "disagree": 0}, "mean_difference": 0.065, "mean_absolute_difference_as_percent_of_the_mean_size": 6.3, "mean_absolute_difference_in_changes_between_members_as_percent_of_their_mean_size": 4.4}, "rev-vdW-DF2 against r²SCAN+rVV10": {"on_each_member's_sign": {"agree": 2, "disagree": 0}, "on_each_pair's_order": {"agree": 1, "disagree": 0}, "mean_difference": 0.065, "mean_absolute_difference_as_percent_of_the_mean_size": 6.3, "mean_absolute_difference_in_changes_between_members_as_percent_of_their_mean_size": 4.4}, "CCSD(T) on a cluster against r²SCAN+rVV10": {"on_each_member's_sign": {"agree": 2, "disagree": 0}, "on_each_pair's_order": {"agree": 1, "disagree": 0}, "mean_difference": 0.115, "mean_absolute_difference_as_percent_of_the_mean_size": 11.2, "mean_absolute_difference_in_changes_between_members_as_percent_of_their_mean_size": 16.2}, "RPBE against r²SCAN+rVV10": {"on_each_member's_sign": {"agree": 2, "disagree": 0}, "on_each_pair's_order": {"agree": 1, "disagree": 0}, "mean_difference": 0.435, "mean_absolute_difference_as_percent_of_the_mean_size": 42.2, "mean_absolute_difference_in_changes_between_members_as_percent_of_their_mean_size": 39.7}, "ωB97M-V on a cluster against r²SCAN+rVV10": {"on_each_member's_sign": {"agree": 2, "disagree": 0}, "on_each_pair's_order": {"agree": 1, "disagree": 0}, "mean_difference": 0.085, "mean_absolute_difference_as_percent_of_the_mean_size": 8.3, "mean_absolute_difference_in_changes_between_members_as_percent_of_their_mean_size": 10.3}}}, {"quantity": "the reaction energy, in eV", "methods_and_checks": ["Plane-wave PAW DFT on slabs in VASP 6.6.1, with no zero-point terms. A learned potential proposed the structures, r²SCAN+rVV10 converged them, and any other method is a single point on those. Where 17 saddles from the same search were set against experiments, mostly for small molecules on silicon and metals, r²SCAN+rVV10's energy from the gas was off by 0.38 eV on average (70% of their mean size), and too low in 16. Against seven measured activation energies of eliminations from silanes, halodisilanes and germanes in the gas, r²SCAN+rVV10 with zero-point terms was off by 0.18 eV on average (8%), and missed our mark on the changes between like reactions (0.28 eV off, or about 100% of their mean size). On those molecules ωB97M-V (7%) and CCSD(T) (5%) met our marks. The highest step of one atom's removal didn't predict the measured activation energies of eight whole etches of Si and SiO₂, and missed our mark. Three of those, all by halogens or their atoms, had a stage for which no path to a stable product was found, and the other five were off by 0.8 eV on average (about 80%). These checks, and any counts of repeated searches, are from calculations in our DFT code, another code. The quickest 26 of 28 steps that were searched afresh in both codes had the same sort of outcome, though in one a search found only a part of the path. Their r²SCAN+rVV10 barriers and other energies differed by a mean 0.018 eV (under 2%), and by at most 0.05 eV but for two reaction energies (0.13 and 0.28 eV), whose searches probably found different products. The other 2 weren't compared. RPBE has no dispersion term, so can put a state that dispersion binds, as it does a large adsorbed molecule, far too high. The methods' agreement is therefore also counted without it. A value “on a cluster” is a hybrid's on the slab, corrected to the named method on a cluster that is cut from it, and so isn't independent of that hybrid's. A relay comes back unchanged, so it can't change this energy. Any differences here only show which forms of the surface and the product each case's search found."], "members": [{"member": "H₂O", "r²SCAN+rVV10": -1.5, "CCSD(T) on a cluster": -1.43, "HSE06-D3(BJ)": -1.31, "rev-vdW-DF2": -1.36, "RPBE": -1.23, "ωB97M-V on a cluster": -1.4}, {"member": "none", "r²SCAN+rVV10": -1.46, "CCSD(T) on a cluster": -1.41, "HSE06-D3(BJ)": -1.3, "rev-vdW-DF2": -1.31, "RPBE": -1.23, "ωB97M-V on a cluster": -1.38}], "agreement": {"margin": 0.03, "all methods but CCSD(T) on a cluster and RPBE and ωB97M-V on a cluster": {"on_each_member's_sign": {"agree": 2, "disagree": 0}, "on_each_pair's_order": {"agree": 0, "disagree": 0, "too_close_to_tell": 1}}, "all methods": {"on_each_member's_sign": {"agree": 2, "disagree": 0}, "on_each_pair's_order": {"agree": 0, "disagree": 0, "too_close_to_tell": 1}}, "HSE06-D3(BJ) against r²SCAN+rVV10": {"on_each_member's_sign": {"agree": 2, "disagree": 0}, "on_each_pair's_order": {"agree": 0, "disagree": 0, "too_close_to_tell": 1}, "mean_difference": 0.175, "mean_absolute_difference_as_percent_of_the_mean_size": 11.8, "mean_absolute_difference_in_changes_between_members_as_percent_of_their_mean_size": 75.0}, "rev-vdW-DF2 against r²SCAN+rVV10": {"on_each_member's_sign": {"agree": 2, "disagree": 0}, "on_each_pair's_order": {"agree": 1, "disagree": 0}, "mean_difference": 0.145, "mean_absolute_difference_as_percent_of_the_mean_size": 9.8, "mean_absolute_difference_in_changes_between_members_as_percent_of_their_mean_size": 25.0}, "CCSD(T) on a cluster against r²SCAN+rVV10": {"on_each_member's_sign": {"agree": 2, "disagree": 0}, "on_each_pair's_order": {"agree": 0, "disagree": 0, "too_close_to_tell": 1}, "mean_difference": 0.06, "mean_absolute_difference_as_percent_of_the_mean_size": 4.1, "mean_absolute_difference_in_changes_between_members_as_percent_of_their_mean_size": 50.0}, "RPBE against r²SCAN+rVV10": {"on_each_member's_sign": {"agree": 2, "disagree": 0}, "on_each_pair's_order": {"agree": 0, "disagree": 0, "too_close_to_tell": 1}, "mean_difference": 0.25, "mean_absolute_difference_as_percent_of_the_mean_size": 16.9, "mean_absolute_difference_in_changes_between_members_as_percent_of_their_mean_size": 100.0}, "ωB97M-V on a cluster against r²SCAN+rVV10": {"on_each_member's_sign": {"agree": 2, "disagree": 0}, "on_each_pair's_order": {"agree": 0, "disagree": 0, "too_close_to_tell": 1}, "mean_difference": 0.09, "mean_absolute_difference_as_percent_of_the_mean_size": 6.1, "mean_absolute_difference_in_changes_between_members_as_percent_of_their_mean_size": 50.0}}}]}